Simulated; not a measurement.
{"formula": "Ga2S3", "space_group": "Imm2", "property": "point defect", "of": {"defect": "Cl on S's site", "site": ["S", "2a", 0, 0, 0.2434]}, "method": {"name": "r²SCAN supercell at one k-point, searched from several starting structures in PBEsol, corrected for its size, and set against HSE06's band edges", "program": "VASP 6.6.1, with our DFT code for the band edges and the permittivity, and pydefect 0.10.1 for the correction"}, "notes": ["The remaining notes are on the crystal's structure and ground state.", "The gap in r²SCAN is typically 20 to 30% too narrow, by our tests."], "caution": "Some of these results are doubtful; see the notes after them.", "values": {"host_band_gap_eV": 2.58, "stable_charges": null, "transition_levels": [{"charges": "+1/0", "above_valence_band_eV": null, "below_conduction_band_eV": null}, {"charges": "0/-1", "above_valence_band_eV": null, "below_conduction_band_eV": null}], "formation_energy_with_fermi_level_at_valence_band_top_eV": {"+1": -0.61, "0": null, "-1": 3.12, "-2": 5.74, "-3": 8.52}, "formation_energy_with_fermi_level_in_mid_gap_eV": null, "growth_for_these_energies": {"favours_the_defect": "most", "chemical_potentials_from_elements_at_0_K_eV": {"Cl": -1.65, "S": -0.94}, "in_equilibrium_with": ["solid GaS from the Materials Project", "solid GaSCl (structure by analogy)"]}, "unpaired_electrons": {"+1": 0, "0": 1, "-1": 0}}, "structure": {"cell": {"a": 3.677, "b": 11.139, "c": 5.365}, "sites": [["Ga", "4d", 0, 0.1592, 0], ["S", "2a", 0, 0, 0.2434], ["S", "4d", 0, 0.3337, 0.236]], "relaxed_in": "r²SCAN", "starting_structure": "a calculated one from the Alexandria database"}, "ground_state": {"method": "r²SCAN", "program": "our DFT code", "energy_above_hull_meV_per_atom": 0, "magnetic_order": "none"}, "notes_on_the_results": {"notes": ["Charges from +1 to −3 were calculated, in a supercell of 50 atoms whose images lie 11.1 Å apart. There, at one mean-value k-point, away from Γ, VASP relaxed 18 defect structures with PBEsol, and then, with r²SCAN, the best at each charge that the defect held. A relaxation stops, often at its first step in the second functional, once it is predicted to gain under 4 meV more in the first or 8 meV in the second, and that gain is counted. One that runs out of steps may have up to 50 meV left. The size correction (after Kumagai and Oba) uses a static permittivity of 7.8 to 11.1 by axis. Of two sites it is on the one that is lowest at a charge of +1, by 0.71 eV in PBEsol. Its other charges were started only there, and on another site its levels may differ.", "Aligned by the mean electrostatic potential, HSE06's valence-band top lies 0.43 eV below r²SCAN's, and its conduction-band bottom 0.20 eV above r²SCAN's, whose gap is 1.95 eV with the supercell's settings. Unless it is said below, a deep level stays put while those edges move, so its depth changes by that edge's shift.", "The charges' crossing (+1/−1) lies 1.87 eV above the valence-band top.", "At a charge of +1, it has 2 Ga at 2.33 Å, where S had 2 Ga at 2.20 Å. At a charge of −1, it has 2 Ga at 2.46 to 2.64 Å, where S had 2 Ga at 2.20 Å, and lies 0.9 Å off the site. At a charge of 0 the defect has the localised electron. 43% of its orbital is on one Ga, with 30% in all on three S and 13% on one Cl nearby. The Ga's 3 bonds to S, of 2.26 Å, lengthen by 0.14 Å, and its bond to Cl, of 2.32 Å, lengthens by 0.34 Å.", "At a charge of −3 it or the atoms near it can rearrange, but the best such structure that was found misses being stable by 0.23 eV where it comes nearest: it has 4 Ga at 2.65 to 3.13 Å and 4 S at 3.05 to 3.09 Å, where S had 2 Ga at 2.20 Å, and lies 1.4 Å off the site.", "The following capture's numbers are only for information, and aren't settled, since the energy of one of its two charges isn't. At a charge of 0 the defect can capture a hole from the valence-band top, which frees 1.75 eV. The atoms then move, by 4.8 amu^½ Å in mass-weighted distance, and give 1.03 eV to phonons, so the emission peaks at 0.72 eV. Of that relaxation, 0.13 eV is the correction for the cell's size, mostly for the ions' polarisation beyond it. The motion and its forces are only those within the cell. By the forces that set off that motion, the phonons' mean energy is 27 meV, and so the Huang–Rhys factor is 38. That makes the band 0.39 eV wide at half its height in the cold, and 0.57 eV at 300 K. The two states' parabolas cross 0.13 eV up, which is the classical barrier to capture without light. Any error in HSE06's gap passes into these energies.", "At a charge of 0 the electron is loosely trapped. In our tests such ones came out up to 1.1 eV deeper than in HSE06, so that charge's energy and levels aren't settled. That charge may be the lowest in mid-gap, so the energy there isn't settled.", "These numbers aren't settled, and are only for information. The charges that came out stable are +1, 0 and −1. With the Fermi level at the valence-band top, the formation energy came out at 1.14 eV at a charge of 0. A localised carrier's energy is from an orbital of the distorted cell without it, and moves with its band edge from r²SCAN to HSE06. Counted from the valence-band top, the runs put the level (+1/0) at 1.75 eV and the level (0/−1) at 1.98 eV. In mid-gap the formation energy came out at 0.68 eV.", "Cl₂ is taken as no richer than at 1000 K and 1 bar, and all else is at 0 K. With the Fermi level less than 0.61 eV above the valence-band top its energy is below zero, so it would form until it had pushed the Fermi level back.", "The size correction reaches 1.5 eV, so the energy at a charge of −3 is less sure. Only the nearest neighbours are listed, so longer bonds may be left out. HSE06 often makes so wide a gap too narrow, by a few tenths of an eV or, in the widest, by over 2 eV, so levels may lie further from one edge or both than is given, and one just inside the true gap may be missed. The edges' error also passes into the formation energies of charged states, and of those with a shallow or localised carrier.", "Another form of this crystal is 3 meV per atom lower, so this one may be unstable to a distortion that this supercell can't hold."], "on_the_method": {"known_error": "Twenty donors' levels were 0.15 eV from measured ones on average, but the seven deeper than 0.1 eV were 0.4 off and the worst 1.4; formation energies were 0.5 eV off for Schottky and Frenkel pairs, nearly all in halides, and a like calculation of neutral oxygen vacancies was 0.8 eV off."}}, "run_times": {"this_property": ["Our DFT code, r²SCAN single point (5 atoms, 72 k-points): 5 s on 4 vCPUs (AMD EPYC).", "Our DFT code, HSE06 single point with band energies (5 atoms, 72 k-points, bands at 2 k-points): 21 s on 16 vCPUs (AMD EPYC).", "Our DFT code, r²SCAN single point with band energies (5 atoms, 243 k-points, bands at 4 k-points): 7 s on 4 vCPUs (AMD EPYC).", "Our DFT code, r²SCAN DFPT Γ-point phonons, permittivity and Born charges with their ground state (5 atoms, 128 k-points, further k-points of its own for the field's response): 19 s on 16 vCPUs (AMD EPYC).", "pydefect, finite-size charge corrections, 22 runs: 2 to 3 s each on 4 vCPUs, summing to 48 s.", "Its runs, timed or not, include those on the perfect crystal, and any on an element, but not those behind its hull of competing phases."]}}